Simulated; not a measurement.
{"material": "CaAl₂ on InAlP₂(001)", "family": "metallic compounds on III–V and II–VI semiconductors", "design": {"semiconductor": "InAlP2", "face": "(001)", "contact": "CaAl2"}, "name": "CaAl₂ on InAlP₂(001)", "semiconductor": "InAlP2", "semiconductor_face": "(001)", "contact": "CaAl2", "contact_structure": "relaxed from COD 1010450", "contact_space_group": "Fd-3m", "spin": "none, so any magnetic order is left out", "terminating_element": null, "segregated_element": null, "method": "Periodic cells of alternating semiconductor and contact, each with two interfaces and its own orientation of the contact, which takes the strain. The learned potential PET-MAD chose each cell's endings and arrangement. Our DFT code then relaxed all but the semiconductor's middle in r²SCAN (PAW, 480 eV). A barrier joins r²SCAN's Fermi level to the bulk's HSE06 band edges through the electrostatic potential in that middle, with spin–orbit coupling in the valence edge. It and the interface energy are means of the cell's two interfaces. The interface energy is against the bulk semiconductor and the strained contact, whose strain energy is the learned potential's, at the chemical potentials given, which are in the middle of any range that is left free, and against the pure element for any added atoms. That with no reservoir has each cell at the potentials that favour it least, of those that the two crystals allow with the difference between the two mixed elements held as given. A relaxation has settled once its forces are under 0.12 eV/Å and the next step promises under 0.03 eV, or once they are under 0.35 eV/Å and two steps have gained under 0.03 eV.", "check_against_measurements": {"summary": "This method failed its comparison with measurements on such contacts. Against 47 published barriers of cleanly laid contacts on III–V crystals, nearly all pure metals and two on an antimony-covered face, it was 0.30 eV off (root mean square), and 0.19 eV too low on average. The difference between two contacts on one crystal was 0.22 eV off, which is worse than the 0.17 eV of predicting none, though the difference between two semiconductors under one metal did beat that. These compounds, the ordered alloys and interface energies are unchecked. So these values are this method's, and aren't known to be a real contact's.", "properties": {}}, "notes": ["every interface is clean and at 0 K; the search lets the outer 3 to 4 Å of each crystal mix, which for a reactive metal can take up most or all of the contact, as that may be only 11 Å thick", "the search is short and can miss the lowest arrangement, and the barriers have no image lowering or band bending", "the k-mesh is shifted to leave out the zone's centre, so states at a band's very edge aren't sampled; a negative barrier means that the Fermi level lies in the band, and its size is rough", "VASP supplied the band edges' small steps from the k-mesh to the true extrema, and the spin–orbit shift", "the two mixed elements' chemical potentials differ as the energies of formation of InP and AlP do, or as nearly as the contact allows", "InAlP₂ is an ordered crystal, which stands for the alloy with equal parts"], "caution": "Some of these results are doubtful; see the notes after them.", "electron_barrier_eV": 0.73, "hole_barrier_eV": 1.5, "hse06_band_gap_eV": 2.23, "interface_energy_J_per_m2": -0.38, "interface_energy_with_no_reservoir_J_per_m2": -0.38, "values_are": "means over the cells", "cells_without_a_result": 0, "barrier_standard_error_eV": 0.12, "barrier_standard_error_is": "from the difference between a cell's two interfaces", "chemical_potentials_against_the_elements_eV": {"In": 0.0, "Al": -0.55, "P": -0.82, "Ca": 0.0}, "cells": [{"contact_face": "(111)", "contact_strains_percent": [0.5, -3.3], "area_angstrom2": 80.5, "formula": "Al56Ca25In20P40", "electron_barrier_eV": 0.73, "hole_barrier_eV": 1.5, "interface_energy_J_per_m2": -0.44, "k_mesh": [6, 2, 1], "largest_force_eV_per_angstrom": 0.094, "relaxation_settled": true, "thickest_mixed_layer_angstrom": 2.9, "contact_atoms": 61, "contact_atoms_over_3.6_angstrom_from_the_semiconductors": 40, "structure_from_the_learned_potential": {"lattice_angstrom": [[4.012, 4.012, 0.0], [-12.035, 8.024, 0.0], [-0.463, -2.301, 39.627]], "species": ["Al", "Al", "Al", "Al", "Al", "Al", "Al", "Al", "Al", "Ca", "Ca", "Ca", "Al", "Al", "In", "In", "Ca", "In", "In", "In", "Ca", "Ca", "Ca", "P", "P", "P", "P", "P", "Al", "Al", "Al", "Al", "Al", "P", "P", "P", "P", "P", "In", "In", "In", "In", "In", "P", "P", "P", "P", "P", "Al", "Al", "Al", "Al", "Al", "P", "P", "P", "P", "P", "In", "In", "In", "In", "In", "P", "P", "P", "P", "P", "Al", "Al", "Al", "Al", "Al", "P", "P", "P", "P", "P", "In", "In", "In", "In", "In", "P", "P", "P", "P", "P", "Al", "Al", "Al", "Al", "Al", "P", "P", "P", "P", "P", "Ca", "Ca", "Ca", "Ca", "Ca", "Al", "Ca", "Al", "Al", "Al", "Al", "Al", "Al", "Al", "Al", "Al", "Ca", "Ca", "Ca", "Al", "Al", "Al", "Ca", "Ca", "Ca", "Al", "Al", "Al", "Al", "Al", "Al", "Al", "Al", "Al", "Ca", "Ca", "Ca", "Al", "Al", "Al", "Ca", "Ca", "Ca"], "cartesian_positions_angstrom": [[-2.188, 2.989, -14.763], [-4.836, 3.621, -14.732], [2.456, 4.296, -14.706], [-2.818, 5.631, -14.726], [0.489, 2.322, -14.701], [-3.499, 8.261, -14.663], [-8.223, 6.936, -14.591], [-6.212, 8.946, -14.586], [-8.906, 9.645, -14.569], [-5.477, 6.202, -12.971], [-10.95, 7.622, -12.842], [-0.168, 5.093, -12.862], [-4.601, 9.314, -12.367], [1.933, 2.765, -12.35], [-3.25, 4.175, -12.213], [-1.03, 1.956, -12.174], [-7.772, 8.411, -11.72], [-10.21, 9.21, -9.923], [-5.861, 10.197, -9.864], [-5.938, 6.602, -9.87], [-2.282, 7.292, -10.345], [2.088, 4.282, -9.442], [-2.061, 3.882, -9.328], [-0.084, 5.986, -8.497], [-8.064, 10.055, -8.402], [-3.935, 5.964, -8.366], [-0.008, 2.074, -8.305], [-7.918, 6.004, -8.256], [-7.992, 8.053, -7.018], [0.088, 0.034, -6.972], [-4.017, 7.957, -7.005], [-4.147, 3.954, -7.022], [0.01, 4.112, -6.924], [-9.981, 8.025, -5.692], [-2.045, 8.01, -5.673], [-6.009, 8.032, -5.704], [2.046, 4.029, -5.708], [-2.064, 3.996, -5.744], [-6.018, 10.03, -4.14], [-2.006, 6.018, -4.14], [-6.018, 6.018, -4.14], [2.006, 2.006, -4.14], [-2.006, 2.006, -4.14], [-8.024, 6.018, -2.588], [0.0, 6.018, -2.588], [-4.012, 6.018, -2.588], [-8.024, 10.03, -2.588], [0.0, 2.006, -2.588], [-8.024, 8.024, -1.294], [-4.012, 4.012, -1.294], [-4.012, 8.024, -1.294], [0.0, 0.0, -1.294], [0.0, 4.012, -1.294], [-10.03, 8.024, 0.0], [-2.006, 8.024, 0.0], [-6.018, 8.024, 0.0], [2.006, 4.012, 0.0], [-2.006, 4.012, 0.0], [-6.018, 10.03, 1.552], [-2.006, 6.018, 1.552], [-6.018, 6.018, 1.552], [2.006, 2.006, 1.552], [-2.006, 2.006, 1.552], [-8.024, 6.018, 3.104], [0.0, 6.018, 3.104], [-4.012, 6.018, 3.104], [-8.024, 10.03, 3.104], [0.0, 2.006, 3.104], [-8.024, 8.024, 4.398], [-4.012, 4.012, 4.398], [-4.012, 8.024, 4.398], [0.0, 0.0, 4.398], [0.0, 4.012, 4.398], [-10.031, 8.022, 5.709], [-2.004, 8.018, 5.684], [-6.023, 8.032, 5.691], [2.009, 3.99, 5.718], [-2.002, 4.001, 5.695], [-6.015, 6.018, 7.216], [-2.029, 6.015, 7.229], [-2.017, 2.001, 7.241], [-6.017, 10.028, 7.25], [-10.021, 10.01, 7.279], [-0.02, 6.063, 8.786], [-4.027, 6.051, 8.778], [-8.011, 5.948, 8.784], [-0.014, 1.987, 8.831], [-8.003, 9.964, 8.856], [-0.076, 4.06, 10.029], [-4.092, 4.077, 10.074], [-7.841, 7.887, 10.089], [3.96, 3.974, 10.101], [-3.952, 8.005, 10.155], [-9.967, 7.898, 11.41], [-2.097, 4.102, 11.457], [1.95, 4.006, 11.509], [-6.016, 4.02, 11.598], [-5.911, 7.886, 11.592], [-0.372, 2.247, 12.515], [-7.678, 9.761, 12.54], [-0.09, 6.064, 12.582], [-3.945, 5.964, 12.782], [-7.859, 5.906, 13.073], [-10.331, 8.343, 13.678], [2.388, 3.581, 14.241], [-0.285, 4.28, 15.59], [-2.293, 2.266, 15.605], [-6.178, 8.183, 15.611], [0.408, 1.575, 15.662], [-8.816, 8.88, 15.668], [-3.571, 7.598, 15.636], [-6.878, 10.827, 15.679], [-0.919, 6.935, 15.655], [-5.582, 5.577, 15.653], [-2.918, 4.922, 17.221], [2.455, 3.56, 17.466], [-8.218, 6.211, 17.288], [-0.702, 2.704, 17.934], [-7.304, 9.313, 17.971], [-2.01, 8.03, 17.929], [0.209, 5.806, 18.546], [-10.454, 8.448, 18.528], [-5.113, 7.12, 18.596], [0.895, 3.104, 20.275], [-5.777, 9.791, 20.31], [-4.453, 4.455, 20.277], [-1.783, 3.79, 20.25], [-8.445, 10.449, 20.286], [-7.124, 5.114, 20.306], [-1.096, 1.107, 20.281], [-7.789, 7.775, 20.316], [-2.448, 6.458, 20.274], [0.242, 5.785, 21.976], [-10.452, 8.443, 22.02], [-5.123, 7.118, 22.06], [2.468, 3.55, 22.594], [-8.241, 6.221, 22.684], [-2.885, 4.894, 22.596], [-0.639, 2.67, 23.183], [-7.348, 9.343, 23.261], [-1.995, 8.002, 23.208]]}, "structure_relaxed_in_r2scan": {"lattice_angstrom": [[4.012, 4.012, 0.0], [-12.035, 8.024, 0.0], [-0.483, -2.262, 39.49]], "species": ["Al", "Al", "Al", "Al", "Al", "Al", "Al", "Al", "Al", "Ca", "Ca", "Ca", "Al", "Al", "In", "In", "Ca", "In", "In", "In", "Ca", "Ca", "Ca", "P", "P", "P", "P", "P", "Al", "Al", "Al", "Al", "Al", "P", "P", "P", "P", "P", "In", "In", "In", "In", "In", "P", "P", "P", "P", "P", "Al", "Al", "Al", "Al", "Al", "P", "P", "P", "P", "P", "In", "In", "In", "In", "In", "P", "P", "P", "P", "P", "Al", "Al", "Al", "Al", "Al", "P", "P", "P", "P", "P", "In", "In", "In", "In", "In", "P", "P", "P", "P", "P", "Al", "Al", "Al", "Al", "Al", "P", "P", "P", "P", "P", "Ca", "Ca", "Ca", "Ca", "Ca", "Al", "Ca", "Al", "Al", "Al", "Al", "Al", "Al", "Al", "Al", "Al", "Ca", "Ca", "Ca", "Al", "Al", "Al", "Ca", "Ca", "Ca", "Al", "Al", "Al", "Al", "Al", "Al", "Al", "Al", "Al", "Ca", "Ca", "Ca", "Al", "Al", "Al", "Ca", "Ca", "Ca"], "cartesian_positions_angstrom": [[-2.222, 2.979, -14.756], [-4.854, 3.604, -14.709], [2.473, 4.277, -14.667], [-2.835, 5.606, -14.728], [0.489, 2.276, -14.65], [-3.493, 8.24, -14.628], [-8.208, 6.934, -14.566], [-6.22, 8.919, -14.547], [-8.895, 9.614, -14.536], [-5.504, 6.206, -12.992], [-10.922, 7.615, -12.861], [-0.226, 5.072, -12.908], [-4.635, 9.342, -12.384], [1.935, 2.784, -12.387], [-3.28, 4.158, -12.233], [-1.089, 1.914, -12.246], [-7.762, 8.377, -11.735], [-10.23, 9.252, -9.962], [-5.881, 10.218, -9.867], [-5.932, 6.533, -9.882], [-2.325, 7.252, -10.412], [2.097, 4.309, -9.434], [-2.051, 3.873, -9.335], [-0.078, 5.982, -8.459], [-8.073, 10.06, -8.383], [-3.922, 5.972, -8.34], [-0.001, 2.076, -8.278], [-7.931, 6.03, -8.238], [-7.988, 8.064, -7.013], [0.093, 0.033, -6.968], [-4.011, 7.971, -7.006], [-4.138, 3.956, -7.011], [0.013, 4.107, -6.906], [-9.977, 8.027, -5.679], [-2.044, 8.018, -5.662], [-6.005, 8.034, -5.691], [2.052, 4.025, -5.696], [-2.059, 4.0, -5.723], [-6.018, 10.03, -4.14], [-2.006, 6.018, -4.14], [-6.018, 6.018, -4.14], [2.006, 2.006, -4.14], [-2.006, 2.006, -4.14], [-8.024, 6.018, -2.588], [0.0, 6.018, -2.588], [-4.012, 6.018, -2.588], [-8.024, 10.03, -2.588], [0.0, 2.006, -2.588], [-8.024, 8.024, -1.294], [-4.012, 4.012, -1.294], [-4.012, 8.024, -1.294], [0.0, 0.0, -1.294], [0.0, 4.012, -1.294], [-10.03, 8.024, 0.0], [-2.006, 8.024, 0.0], [-6.018, 8.024, 0.0], [2.006, 4.012, 0.0], [-2.006, 4.012, 0.0], [-6.018, 10.03, 1.552], [-2.006, 6.018, 1.552], [-6.018, 6.018, 1.552], [2.006, 2.006, 1.552], [-2.006, 2.006, 1.552], [-8.024, 6.018, 3.104], [0.0, 6.018, 3.104], [-4.012, 6.018, 3.104], [-8.024, 10.03, 3.104], [0.0, 2.006, 3.104], [-8.024, 8.024, 4.398], [-4.012, 4.012, 4.398], [-4.012, 8.024, 4.398], [0.0, 0.0, 4.398], [0.0, 4.012, 4.398], [-10.032, 8.021, 5.707], [-2.005, 8.02, 5.684], [-6.023, 8.033, 5.69], [2.007, 3.993, 5.715], [-2.003, 4.003, 5.692], [-6.014, 6.019, 7.23], [-2.024, 6.013, 7.241], [-2.009, 2.002, 7.257], [-6.023, 10.027, 7.267], [-10.018, 10.009, 7.292], [-0.017, 6.063, 8.788], [-4.023, 6.05, 8.779], [-8.009, 5.952, 8.784], [-0.012, 1.992, 8.836], [-8.008, 9.971, 8.859], [-0.077, 4.06, 10.036], [-4.093, 4.075, 10.08], [-7.856, 7.893, 10.094], [3.959, 3.978, 10.118], [-3.953, 8.007, 10.157], [-9.973, 7.906, 11.427], [-2.099, 4.115, 11.447], [1.95, 4.016, 11.51], [-6.013, 4.02, 11.585], [-5.914, 7.881, 11.564], [-0.396, 2.274, 12.586], [-7.645, 9.748, 12.589], [-0.088, 6.056, 12.633], [-3.948, 5.967, 12.834], [-7.817, 5.896, 13.148], [-10.3, 8.325, 13.719], [2.403, 3.569, 14.273], [-0.256, 4.284, 15.619], [-2.279, 2.242, 15.642], [-6.147, 8.166, 15.599], [0.391, 1.586, 15.661], [-8.804, 8.902, 15.679], [-3.566, 7.575, 15.716], [-6.912, 10.815, 15.69], [-0.901, 6.924, 15.681], [-5.559, 5.581, 15.716], [-2.898, 4.909, 17.241], [2.434, 3.591, 17.459], [-8.229, 6.221, 17.279], [-0.691, 2.714, 17.928], [-7.286, 9.297, 17.958], [-2.001, 8.035, 17.941], [0.227, 5.796, 18.562], [-10.443, 8.44, 18.508], [-5.095, 7.105, 18.603], [0.896, 3.104, 20.246], [-5.777, 9.808, 20.268], [-4.469, 4.438, 20.263], [-1.779, 3.806, 20.222], [-8.45, 10.457, 20.251], [-7.124, 5.122, 20.272], [-1.09, 1.112, 20.247], [-7.8, 7.786, 20.262], [-2.425, 6.478, 20.251], [0.215, 5.806, 21.906], [-10.474, 8.466, 21.956], [-5.145, 7.144, 22.003], [2.453, 3.564, 22.512], [-8.267, 6.236, 22.614], [-2.922, 4.913, 22.512], [-0.656, 2.677, 23.104], [-7.338, 9.331, 23.165], [-1.995, 8.007, 23.14]]}}, {"contact_face": "(100)", "contact_strains_percent": [0.5, 0.5], "area_angstrom2": 64.4, "formula": "Al39Ca17In16P36", "electron_barrier_eV": 0.73, "hole_barrier_eV": 1.5, "interface_energy_J_per_m2": -0.31, "rough_electron_barriers_at_the_semiconductors_upper_and_lower_faces_from_the_field_in_its_middle_eV": [0.49, 0.98], "k_mesh": [4, 4, 1], "largest_force_eV_per_angstrom": 0.066, "relaxation_settled": true, "thickest_mixed_layer_angstrom": 1.1, "contact_atoms": 40, "contact_atoms_over_3.6_angstrom_from_the_semiconductors": 25, "structure_from_the_learned_potential": {"lattice_angstrom": [[8.024, 0.0, 0.0], [0.0, 8.024, 0.0], [-3.762, 4.196, 38.406]], "species": ["Al", "Al", "Al", "Al", "Ca", "Ca", "Al", "Al", "Al", "Al", "P", "Ca", "Ca", "Ca", "Ca", "P", "P", "P", "In", "In", "In", "In", "P", "P", "P", "P", "Al", "Al", "Al", "Al", "P", "P", "P", "P", "In", "In", "In", "In", "P", "P", "P", "P", "Al", "Al", "Al", "Al", "P", "P", "P", "P", "In", "In", "In", "In", "P", "P", "P", "P", "Al", "Al", "Al", "Al", "P", "P", "P", "P", "In", "In", "In", "In", "P", "P", "P", "P", "Al", "Al", "Al", "Al", "P", "P", "P", "P", "Ca", "Ca", "Ca", "Al", "Al", "Al", "Ca", "Ca", "Al", "Al", "Al", "Al", "Ca", "Ca", "Al", "Al", "Al", "Al", "Ca", "Ca", "Al", "Al", "Al", "Al", "Ca", "Ca"], "cartesian_positions_angstrom": [[3.164, 6.396, -16.938], [1.102, 0.455, -16.965], [7.158, 2.452, -16.836], [5.136, 4.447, -16.868], [6.147, 7.469, -15.791], [2.108, 3.415, -15.645], [3.153, 0.409, -15.182], [1.105, 6.429, -15.157], [5.135, 2.42, -15.065], [7.108, 4.506, -15.03], [1.983, 7.594, -13.255], [7.824, 1.81, -12.905], [4.065, 5.432, -12.83], [3.984, 1.58, -12.311], [0.07, 5.64, -12.166], [1.963, 3.521, -12.02], [6.075, 7.804, -11.536], [5.978, 3.829, -11.43], [2.068, 6.99, -9.752], [6.066, 1.85, -9.802], [5.94, 5.869, -9.772], [1.938, 2.019, -9.869], [3.994, 1.996, -8.314], [0.052, 6.013, -8.376], [3.949, 6.032, -8.271], [8.031, 1.997, -8.244], [-0.003, 7.982, -6.986], [4.027, 8.032, -6.966], [3.992, 4.009, -7.005], [8.047, 4.05, -7.008], [6.028, 0.004, -5.687], [6.021, 4.024, -5.724], [2.007, -0.009, -5.693], [2.007, 4.004, -5.693], [6.018, 6.018, -4.14], [6.018, 2.006, -4.14], [2.006, 6.018, -4.14], [2.006, 2.006, -4.14], [0.0, 6.018, -2.588], [0.0, 2.006, -2.588], [4.012, 6.018, -2.588], [4.012, 2.006, -2.588], [0.0, 0.0, -1.294], [8.024, 4.012, -1.294], [4.012, 8.024, -1.294], [4.012, 4.012, -1.294], [6.018, 0.0, 0.0], [6.018, 4.012, 0.0], [2.006, 0.0, 0.0], [2.006, 4.012, 0.0], [6.018, 6.018, 1.552], [6.018, 2.006, 1.552], [2.006, 6.018, 1.552], [2.006, 2.006, 1.552], [0.0, 6.018, 3.104], [0.0, 2.006, 3.104], [4.012, 6.018, 3.104], [4.012, 2.006, 3.104], [0.0, 0.0, 4.398], [8.024, 4.012, 4.398], [4.012, 8.024, 4.398], [4.012, 4.012, 4.398], [6.023, -0.017, 5.713], [6.017, 4.035, 5.689], [2.006, -0.024, 5.714], [2.002, 4.005, 5.711], [5.998, 2.027, 7.191], [2.001, 1.989, 7.234], [6.062, 6.005, 7.271], [1.96, 6.0, 7.27], [7.986, 1.986, 8.752], [4.012, 5.999, 8.783], [4.026, 2.032, 8.796], [8.023, 5.971, 8.912], [4.057, -0.005, 10.01], [4.025, 4.034, 10.106], [7.875, 0.067, 10.111], [0.158, 3.862, 10.151], [1.897, 0.082, 11.352], [6.126, 3.882, 11.548], [5.937, 7.907, 11.558], [2.136, 3.973, 11.586], [0.076, 5.89, 12.406], [3.612, 6.311, 12.52], [4.173, 1.943, 12.465], [7.319, 2.598, 13.564], [1.323, 0.711, 13.605], [5.498, 4.576, 13.86], [6.313, 7.704, 14.528], [2.294, 3.685, 14.531], [3.326, 0.642, 15.441], [1.348, 6.685, 15.441], [5.389, 2.545, 15.529], [7.473, 4.621, 15.53], [4.37, 5.64, 16.505], [0.367, 1.618, 16.549], [5.379, 0.601, 17.501], [7.414, 6.648, 17.466], [1.388, 4.641, 17.499], [3.369, 2.607, 17.47], [6.384, 3.63, 18.455], [2.384, 7.635, 18.454], [5.377, 6.642, 19.522], [7.398, 0.604, 19.53], [1.381, 2.619, 19.521], [3.376, 4.635, 19.506], [0.356, 5.626, 20.448], [4.403, 1.622, 20.45]]}, "structure_relaxed_in_r2scan": {"lattice_angstrom": [[8.024, 0.0, 0.0], [0.0, 8.024, 0.0], [-3.749, 4.217, 38.303]], "species": ["Al", "Al", "Al", "Al", "Ca", "Ca", "Al", "Al", "Al", "Al", "P", "Ca", "Ca", "Ca", "Ca", "P", "P", "P", "In", "In", "In", "In", "P", "P", "P", "P", "Al", "Al", "Al", "Al", "P", "P", "P", "P", "In", "In", "In", "In", "P", "P", "P", "P", "Al", "Al", "Al", "Al", "P", "P", "P", "P", "In", "In", "In", "In", "P", "P", "P", "P", "Al", "Al", "Al", "Al", "P", "P", "P", "P", "In", "In", "In", "In", "P", "P", "P", "P", "Al", "Al", "Al", "Al", "P", "P", "P", "P", "Ca", "Ca", "Ca", "Al", "Al", "Al", "Ca", "Ca", "Al", "Al", "Al", "Al", "Ca", "Ca", "Al", "Al", "Al", "Al", "Ca", "Ca", "Al", "Al", "Al", "Al", "Ca", "Ca"], "cartesian_positions_angstrom": [[3.148, 6.381, -16.866], [1.067, 0.434, -16.886], [7.157, 2.413, -16.764], [5.078, 4.443, -16.784], [6.122, 7.45, -15.742], [2.086, 3.393, -15.618], [3.094, 0.369, -15.146], [1.103, 6.417, -15.132], [5.13, 2.401, -15.021], [7.084, 4.486, -14.984], [2.014, 7.471, -13.182], [7.838, 1.733, -12.964], [4.09, 5.314, -12.944], [3.962, 1.478, -12.286], [0.1, 5.573, -12.114], [1.961, 3.43, -12.082], [6.108, 7.797, -11.518], [5.97, 3.817, -11.424], [2.093, 7.177, -9.807], [6.08, 1.843, -9.82], [5.926, 5.864, -9.79], [1.947, 2.118, -9.861], [4.011, 2.018, -8.302], [0.081, 6.03, -8.427], [3.913, 6.043, -8.307], [8.035, 2.021, -8.239], [0.005, 7.982, -7.015], [4.025, 8.031, -6.984], [3.995, 4.03, -7.013], [8.051, 4.076, -7.026], [6.032, 0.003, -5.69], [6.025, 4.034, -5.71], [2.006, -0.004, -5.684], [2.007, 4.01, -5.683], [6.018, 6.018, -4.14], [6.018, 2.006, -4.14], [2.006, 6.018, -4.14], [2.006, 2.006, -4.14], [0.0, 6.018, -2.588], [0.0, 2.006, -2.588], [4.012, 6.018, -2.588], [4.012, 2.006, -2.588], [0.0, 0.0, -1.294], [8.024, 4.012, -1.294], [4.012, 8.024, -1.294], [4.012, 4.012, -1.294], [6.018, 0.0, 0.0], [6.018, 4.012, 0.0], [2.006, 0.0, 0.0], [2.006, 4.012, 0.0], [6.018, 6.018, 1.552], [6.018, 2.006, 1.552], [2.006, 6.018, 1.552], [2.006, 2.006, 1.552], [0.0, 6.018, 3.104], [0.0, 2.006, 3.104], [4.012, 6.018, 3.104], [4.012, 2.006, 3.104], [0.0, 0.0, 4.398], [8.024, 4.012, 4.398], [4.012, 8.024, 4.398], [4.012, 4.012, 4.398], [6.024, -0.014, 5.708], [6.018, 4.035, 5.689], [2.004, -0.021, 5.706], [2.0, 4.005, 5.707], [6.002, 2.025, 7.208], [2.01, 1.987, 7.245], [6.069, 6.008, 7.283], [1.954, 6.002, 7.277], [7.998, 1.982, 8.752], [4.009, 6.008, 8.759], [4.027, 2.036, 8.798], [8.025, 5.971, 8.912], [4.051, -0.01, 10.003], [4.048, 4.05, 10.106], [7.878, 0.064, 10.12], [0.149, 3.858, 10.157], [1.903, 0.09, 11.368], [6.115, 3.897, 11.547], [5.924, 7.899, 11.531], [2.144, 3.989, 11.568], [0.061, 5.879, 12.419], [3.607, 6.308, 12.55], [4.21, 1.955, 12.474], [7.33, 2.615, 13.683], [1.355, 0.686, 13.643], [5.494, 4.574, 13.862], [6.315, 7.719, 14.546], [2.289, 3.687, 14.544], [3.344, 0.657, 15.476], [1.338, 6.667, 15.468], [5.371, 2.559, 15.544], [7.459, 4.649, 15.536], [4.353, 5.659, 16.529], [0.374, 1.612, 16.569], [5.374, 0.606, 17.506], [7.405, 6.652, 17.467], [1.38, 4.638, 17.502], [3.362, 2.613, 17.472], [6.39, 3.625, 18.45], [2.378, 7.638, 18.47], [5.363, 6.638, 19.505], [7.393, 0.59, 19.519], [1.381, 2.624, 19.507], [3.386, 4.638, 19.485], [0.367, 5.638, 20.416], [4.379, 1.61, 20.418]]}}], "notes_on_the_results": {"notes": ["in 1 of its 2 cells the two crystals have mixed, so the interface isn't abrupt: the barrier there is that of the mixed layer found, and not of the contact's own crystal and face, and the interface energy includes the heat of that reaction, as far as this thin cell and short search let it go", "along (001) this ordered alloy is a stack of pure planes, and the search tried only three of each face's four endings, so which parent compound's layer meets the contact, and a surplus of up to a plane, may come from that limit or from only a slight preference"]}, "run_times": ["structure search with the learned potential PET-MAD, 2 runs (108 to 141 atoms): 424 to 719 s each on 16 vCPUs (AMD EPYC).", "r²SCAN relaxation in our DFT code, 2 runs (108 to 141 atoms): 167 to 268 s each on 16 vCPUs (Intel Xeon).", "r²SCAN single point in our DFT code (141 atoms): 387 s on 16 vCPUs (AMD EPYC).", "r²SCAN single point in our DFT code (108 atoms): 84 s on 16 vCPUs (AMD EPYC)."]}